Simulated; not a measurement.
{"material": "amorphous SiO₂/largely crystalline HfO₂ with an oxide layer of 75% Zr and 25% Nd", "family": "dipole layers between amorphous silica and largely crystalline hafnia", "design": {"dopant": "Zr", "codopant": "Nd", "share": 25}, "added_cations_1e14_per_cm2": {"Nd": 1.81, "Zr": 5.44}, "method": "Learned potentials made this structure. NEP89 quenched the two films, and PET-MAD relaxed them, and then, with every mass set to 25 u, melted the middle of the stack at 5000 K, held it at 3200 K for 4.5 ps, cooled it to 1400 K in 9 ps and then to 100 K, and relaxed it. r²SCAN in our DFT code at 500 eV (PAW, Γ point, dipole correction) then relaxed it for up to 12 steps, towards 0.12 eV/Å. Atoms tagged 0 stayed where the potentials put them, and those tagged 2 moved as one body. The undoped stacks' and crystalline oxides' values were calculated beforehand in our DFT code, with the same PAW files. A threshold shift is the vacuum step of a blank, which is the same stack with a layer of HfO₂, less this stack's. The learned potential is poor for open 4f shells, so it melted La in place of Nd, and only the DFT relaxation tells the two apart. There Nd is trivalent, with its 4f electrons held in the core, so their levels are left out of the gap.", "check_against_measurements": "This method missed its check: for six elements, differences between mean shifts were 0.32 V off, where 0.25 was allowed and predicting no change gives 0.44. That supports a large change's direction, and not its size. The other quantities are unchecked. No measured shift was compared for Nd. No measured shift was compared for Zr.", "limits": "There is no silicon channel, gate metal or fixed charge, and the layer was put at the interface by hand. The potentials have no explicit long-range electrostatics. PET-MAD's energies favour large dipoles more than r²SCAN's do, so it probably exaggerates differences between layers. The slab's free faces can set its gap. The melt's height is fixed by an assumed volume for each oxide, which the added thickness mostly repeats.", "note": "This is one small glass. Its step scatters from glass to glass by 0.6 to 1.2 V, depending on the layer, so only the mean of many is a prediction. A state's shares are as our DFT code divides it among the atoms, and another division would give other shares.", "caution": "Some of these results are doubtful; see the notes after them.", "zero_of_the_shifts": "The blank only adds HfO₂ to HfO₂, which should shift nothing, yet its vacuum step lies 0.26 ± 0.05 V from that of the stack with no layer, for an unknown cause. So the zero of these shifts is unsure by about that much, and those from the blank were mostly more negative than the measured ones. This layer's mean shift is negative from the blank and positive from the stack with no layer, so the calculation doesn't show which way it moves a threshold.", "threshold_shift_of_all_cells_V": {"mean": -0.208, "standard_error": 0.073, "cells": 128, "mean_from_the_stack_with_no_layer": 0.056}, "r2SCAN": {"vacuum_step_hafnia_less_silica_eV": -1.111, "slab_gap_eV": 4.275, "highest_filled_state_shares": {"O": 0.93, "Si": 0.0, "Hf": 0.03, "Nd": 0.01, "Zr": 0.02}, "lowest_empty_state_shares": {"O": 0.34, "Si": 0.01, "Hf": 0.12, "Nd": 0.03, "Zr": 0.5}, "threshold_shift_V": -0.285, "largest_force_left_eV_per_angstrom": 0.106, "dopants": {"Nd": {"effective_coordination_number": 5.39, "oxygen_bond_angstrom": 2.413, "share_of_its_oxygens_on_Si": 0.42, "share_of_its_oxygens_on_Hf": 0.58}, "Zr": {"effective_coordination_number": 5.0, "oxygen_bond_angstrom": 2.057, "share_of_its_oxygens_on_Si": 0.34, "share_of_its_oxygens_on_Hf": 0.69}}, "Si_O_Si_bridges": 40, "oxygens_on_one_Si": 16, "O_O_bonds": 0}, "structure_from_the_learned_potentials": {"cell_angstrom": [10.5, 10.5, 29.0], "elements": "O O Si O Si O O O O O Si Si O O O O O O O Si O O Si O O O O O Si O O O O Si O Si O Si O O Si O O O Si O O O Si O Si Si Si Si Si O O O O O O O O O Si Si Si Si O Si O Si O O O Hf O O O O O O O Hf Hf O O O O O Hf Hf O O O O O O Hf Hf O O Hf O Hf O O Hf Hf O Hf Hf O O Hf O Hf O O Hf O O O O O O Hf O Hf O O Hf O O O Hf O Hf Hf O O Hf Hf O O O O Nd Zr O O Zr O Zr Zr O O O Nd Zr O O O Zr O O O", "tags": "11101100100001111100010011001010101110101001101101000000001100000111111121221212111222211121221111211111122112211222122221212222112211121122211211111111111111111111111", "positions_angstrom": [[5.606, 10.116, 15.057], [10.206, 4.756, 9.432], [1.969, 0.541, 9.45], [2.556, 7.418, 8.632], [1.526, 3.23, 13.031], [4.118, 7.226, 16.781], [2.048, 0.667, 7.805], [3.734, 3.728, 5.872], [1.418, 9.558, 9.763], [0.396, 8.59, 7.588], [4.088, 7.032, 8.282], [5.14, 9.681, 6.753], [4.251, 5.845, 7.195], [7.479, 5.09, 15.243], [4.324, 8.869, 11.577], [7.115, 4.326, 9.837], [0.254, 7.269, 9.901], [9.362, 5.939, 11.736], [7.866, 5.01, 7.483], [4.957, 4.532, 6.556], [5.914, 10.472, 7.955], [8.087, 0.073, 9.373], [1.022, 4.642, 8.446], [4.654, 8.32, 7.492], [6.437, 1.981, 10.538], [6.53, 8.688, 10.036], [7.579, 8.41, 7.784], [7.849, 2.363, 8.222], [10.295, 1.78, 11.292], [9.134, 9.117, 5.711], [0.128, 3.051, 12.231], [1.551, 3.405, 7.534], [4.729, 4.022, 10.72], [1.189, 8.236, 8.936], [4.121, 1.845, 15.38], [9.576, 6.12, 10.139], [6.524, 6.621, 11.604], [7.139, 3.821, 8.302], [3.18, 5.909, 11.706], [9.204, 5.132, 5.34], [3.193, 4.484, 10.89], [6.347, 9.361, 5.678], [3.873, 10.435, 6.08], [2.309, 4.733, 9.518], [6.665, 7.072, 10.063], [7.524, 7.031, 5.596], [2.616, 3.302, 11.833], [0.908, 1.567, 10.107], [2.306, 0.413, 6.222], [3.34, 0.577, 10.358], [7.704, 5.474, 5.934], [7.001, 9.549, 8.778], [0.225, 5.644, 5.727], [2.143, 3.384, 5.992], [7.676, 8.526, 6.158], [5.615, 3.677, 7.773], [6.231, 4.824, 5.528], [2.024, 1.841, 5.488], [5.185, 6.632, 9.433], [8.954, 2.21, 10.577], [0.423, 7.21, 5.271], [0.58, 5.734, 7.321], [1.295, 9.807, 5.556], [1.266, 4.502, 5.163], [0.193, 8.676, 5.996], [6.253, 3.559, 11.004], [1.683, 4.966, 16.585], [7.791, 1.62, 9.679], [8.157, 6.673, 9.557], [4.355, 0.456, 14.552], [4.308, 0.634, 12.942], [3.537, 10.263, 11.782], [9.117, 6.966, 22.002], [3.94, 0.665, 20.13], [7.368, 9.718, 23.776], [5.62, 8.43, 23.396], [3.602, 8.582, 19.777], [2.122, 4.446, 21.813], [10.438, 8.536, 19.37], [3.871, 2.036, 23.835], [6.896, 7.794, 16.61], [5.792, 9.988, 18.286], [8.745, 10.227, 17.761], [9.124, 3.187, 23.401], [0.369, 0.602, 22.302], [5.625, 4.438, 21.816], [0.373, 2.036, 23.83], [10.474, 5.675, 20.148], [8.729, 5.169, 18.123], [4.492, 3.165, 18.861], [9.118, 8.43, 23.395], [9.162, 10.037, 19.716], [3.865, 9.72, 23.77], [7.369, 7.278, 23.823], [2.604, 3.555, 16.632], [6.129, 1.865, 17.223], [3.834, 5.489, 20.128], [7.818, 8.367, 19.757], [7.369, 5.847, 22.296], [5.791, 6.212, 15.885], [7.286, 0.456, 20.21], [1.52, 4.561, 13.872], [5.84, 8.811, 19.848], [10.493, 2.905, 19.294], [2.226, 10.1, 19.404], [3.866, 7.28, 23.822], [3.869, 4.475, 23.768], [5.784, 1.512, 19.135], [4.82, 3.343, 16.702], [0.365, 9.721, 23.767], [3.868, 5.849, 22.296], [3.478, 6.946, 18.698], [7.041, 3.135, 19.65], [7.373, 2.034, 23.837], [3.87, 0.602, 22.308], [0.371, 4.477, 23.764], [10.097, 9.275, 16.549], [5.623, 9.688, 21.818], [2.12, 6.968, 21.998], [5.624, 3.184, 23.403], [2.122, 1.716, 22.014], [3.316, 7.612, 13.925], [5.619, 6.962, 22.006], [0.478, 0.424, 20.177], [2.117, 9.692, 21.812], [9.122, 4.441, 21.813], [2.122, 3.188, 23.398], [5.622, 1.713, 22.021], [2.137, 1.571, 16.141], [7.531, 5.718, 20.241], [9.12, 1.716, 22.017], [7.371, 0.599, 22.309], [1.973, 8.893, 17.602], [1.676, 1.905, 13.989], [9.684, 7.346, 17.161], [2.118, 8.432, 23.392], [5.49, 6.995, 19.089], [5.784, 4.865, 19.564], [0.368, 5.851, 22.291], [7.374, 4.474, 23.771], [9.113, 9.691, 21.816], [9.213, 6.926, 19.21], [7.691, 5.706, 13.174], [0.37, 7.281, 23.818], [4.7, 4.67, 15.275], [8.658, 9.542, 15.302], [2.09, 9.902, 12.435], [2.144, 3.469, 19.57], [2.641, 8.184, 15.744], [1.713, 6.329, 15.701], [10.081, 0.52, 12.295], [6.989, 9.702, 16.465], [6.068, 6.813, 13.934], [9.205, 5.64, 16.149], [0.778, 10.481, 13.767], [0.453, 0.561, 15.856], [2.086, 5.499, 18.094], [2.32, 1.135, 18.047], [0.959, 6.575, 13.189], [4.59, 7.158, 12.492], [5.845, 4.926, 17.553], [0.753, 8.651, 14.784], [9.401, 6.328, 14.23], [8.978, 3.947, 19.738], [6.884, 4.016, 12.419], [2.932, 10.268, 15.135], [0.205, 4.346, 16.391]]}, "structure_after_r2SCAN": {"cell_angstrom": [10.5, 10.5, 29.0], "elements": "O O Si O Si O O O O O Si Si O O O O O O O Si O O Si O O O O O Si O O O O Si O Si O Si O O Si O O O Si O O O Si O Si Si Si Si Si O O O O O O O O O Si Si Si Si O Si O Si O O O Hf O O O O O O O Hf Hf O O O O O Hf Hf O O O O O O Hf Hf O O Hf O Hf O O Hf Hf O Hf Hf O O Hf O Hf O O Hf O O O O O O Hf O Hf O O Hf O O O Hf O Hf Hf O O Hf Hf O O O O Nd Zr O O Zr O Zr Zr O O O Nd Zr O O O Zr O O O", "tags": "11101100100001111100010011001010101110101001101101000000001100000111111121221212111222211121221111211111122112211222122221212222112211121122211211111111111111111111111", "positions_angstrom": [[5.292, 10.037, 15.06], [10.198, 4.759, 9.421], [1.962, 0.544, 9.44], [2.556, 7.418, 8.632], [1.476, 3.291, 13.0], [3.95, 7.101, 16.66], [2.048, 0.667, 7.805], [3.734, 3.728, 5.872], [1.397, 9.565, 9.756], [0.396, 8.59, 7.588], [4.088, 7.032, 8.282], [5.14, 9.681, 6.753], [4.251, 5.845, 7.195], [7.478, 5.155, 15.226], [4.346, 8.893, 11.616], [7.102, 4.332, 9.834], [0.257, 7.267, 9.896], [9.382, 5.956, 11.73], [7.866, 5.01, 7.483], [4.957, 4.532, 6.556], [5.914, 10.472, 7.955], [8.078, 0.075, 9.383], [1.022, 4.642, 8.446], [4.654, 8.32, 7.492], [6.425, 1.993, 10.542], [6.514, 8.694, 10.031], [7.579, 8.41, 7.784], [7.849, 2.363, 8.222], [10.292, 1.823, 11.24], [9.134, 9.117, 5.711], [0.109, 3.111, 12.155], [1.551, 3.405, 7.534], [4.722, 4.048, 10.729], [1.189, 8.236, 8.936], [3.937, 1.848, 15.386], [9.575, 6.124, 10.133], [6.486, 6.642, 11.614], [7.139, 3.821, 8.302], [3.138, 5.94, 11.686], [9.204, 5.132, 5.34], [3.183, 4.503, 10.896], [6.347, 9.361, 5.678], [3.873, 10.435, 6.08], [2.307, 4.735, 9.516], [6.647, 7.079, 10.074], [7.524, 7.031, 5.596], [2.613, 3.325, 11.846], [0.917, 1.601, 10.068], [2.306, 0.413, 6.222], [3.339, 0.562, 10.332], [7.704, 5.474, 5.934], [7.001, 9.549, 8.778], [0.225, 5.644, 5.727], [2.143, 3.384, 5.992], [7.676, 8.526, 6.158], [5.615, 3.677, 7.773], [6.231, 4.824, 5.528], [2.024, 1.841, 5.488], [5.184, 6.634, 9.426], [8.944, 2.241, 10.54], [0.423, 7.21, 5.271], [0.58, 5.734, 7.321], [1.295, 9.807, 5.556], [1.266, 4.502, 5.163], [0.193, 8.676, 5.996], [6.243, 3.574, 11.008], [1.587, 4.969, 16.576], [7.774, 1.622, 9.68], [8.145, 6.68, 9.574], [4.129, 0.475, 14.537], [4.174, 0.697, 12.935], [3.503, 10.261, 11.763], [9.008, 7.074, 21.924], [3.789, 0.783, 20.086], [7.259, 9.827, 23.698], [5.511, 8.538, 23.318], [3.566, 8.6, 19.891], [2.013, 4.554, 21.735], [10.329, 8.626, 19.215], [3.763, 2.144, 23.757], [6.659, 7.949, 16.611], [5.595, 10.025, 18.338], [8.546, 10.296, 17.677], [9.015, 3.295, 23.322], [0.26, 0.71, 22.224], [5.517, 4.546, 21.738], [0.264, 2.144, 23.751], [10.358, 5.806, 20.083], [8.703, 5.227, 18.035], [4.397, 3.216, 18.793], [9.009, 8.539, 23.317], [9.061, 10.109, 19.624], [3.756, 9.828, 23.692], [7.26, 7.386, 23.745], [2.573, 3.619, 16.604], [6.01, 1.797, 17.165], [3.712, 5.558, 20.066], [7.725, 8.44, 19.706], [7.26, 5.955, 22.218], [5.745, 6.247, 15.904], [7.222, 0.576, 20.141], [1.442, 4.632, 13.824], [5.719, 8.783, 19.838], [10.463, 3.034, 19.298], [2.158, 10.108, 19.42], [3.758, 7.388, 23.744], [3.76, 4.583, 23.69], [5.676, 1.562, 19.112], [4.747, 3.359, 16.624], [0.256, 9.829, 23.689], [3.759, 5.957, 22.218], [3.331, 7.059, 18.624], [6.95, 3.214, 19.564], [7.265, 2.142, 23.759], [3.761, 0.71, 22.23], [0.262, 4.585, 23.686], [9.735, 9.355, 16.318], [5.514, 9.797, 21.74], [2.011, 7.076, 21.92], [5.515, 3.292, 23.325], [2.013, 1.824, 21.936], [3.17, 7.609, 13.916], [5.51, 7.07, 21.928], [0.374, 0.477, 20.112], [2.008, 9.8, 21.734], [9.013, 4.549, 21.735], [2.014, 3.296, 23.32], [5.514, 1.821, 21.943], [1.929, 1.654, 16.137], [7.422, 5.801, 20.145], [9.011, 1.825, 21.938], [7.262, 0.707, 22.231], [2.154, 8.724, 17.727], [1.569, 1.962, 13.96], [9.499, 7.432, 17.032], [2.01, 8.54, 23.314], [5.361, 7.031, 18.952], [5.671, 4.932, 19.487], [0.26, 5.959, 22.213], [7.265, 4.583, 23.693], [9.005, 9.8, 21.738], [9.102, 7.012, 19.101], [7.65, 5.749, 13.171], [0.261, 7.389, 23.74], [4.711, 4.667, 15.197], [8.292, 9.673, 15.168], [2.052, 9.864, 12.38], [2.123, 3.588, 19.564], [2.495, 8.18, 15.733], [1.449, 6.361, 15.716], [10.085, 0.556, 12.227], [6.699, 9.866, 16.483], [6.006, 6.829, 13.941], [9.236, 5.645, 16.077], [0.757, 10.513, 13.707], [0.274, 0.573, 15.783], [1.964, 5.52, 18.079], [2.178, 1.079, 17.97], [0.877, 6.641, 13.165], [4.532, 7.172, 12.538], [5.83, 4.908, 17.485], [0.593, 8.676, 14.708], [9.348, 6.412, 14.182], [8.898, 4.032, 19.675], [6.879, 4.036, 12.42], [2.687, 10.303, 15.088], [0.162, 4.23, 16.354]]}, "notes_on_the_results": {"known_limit": "Where our DFT code holds a lanthanide's 4f shell in the core, it uses pslibrary's PAW files with an added f projector. That projector was set by agreement with VASP, so a repeat in VASP isn't wholly independent. "}, "run_times": ["melt and quench of 2 cells with the learned potential PET-MAD, 64 runs (167 atoms): 2,151 to 5,577 s each on 4 vCPUs (AMD EPYC, Intel Xeon).", "r²SCAN relaxation in our DFT code, 128 runs (167 atoms): 138 to 775 s each on 16 vCPUs (AMD EPYC, Intel Xeon).", "HSE06 single point in our DFT code, 4 runs (167 atoms): 468 to 963 s each on 16 vCPUs (AMD EPYC, Intel Xeon)."]}